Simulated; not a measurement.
{"material": "amorphous Al₇₅Mg₂₅ oxynitride with 10% N", "nominal_atomic_percent": {"Al": 32.47, "Mg": 10.82, "N": 5.67, "O": 51.03}, "how_its_cells_were_made": "The learned potential PET-MAD-S 1.6 cooled 6 melts of about 97 atoms (starting temperature 3100 to 3600 K) at 69 to 80 K/ps, with its pressure corrected to DFT's, to 45% of their starting temperature, and then to 300 K in a few ps. VASP, in r²SCAN+rVV10 without spin, then relaxed each glass's atoms and volume at 0 K. Springs kept the hot anions from pairing. So fast a quench leaves more disorder than a real glass has, and the composition may really crystallise or unmix.", "cell": "Number 1 of 6. One cell's values scatter about the glass's.", "atoms_in_the_cell": {"Al": 32, "Mg": 11, "N": 6, "O": 50}, "structure": {"method": "A learned potential's quench, last relaxed in r²SCAN+rVV10 by our DFT code.", "cubic_cell_side_angstrom": 10.279, "positions_angstrom": {"Al": [[1.18, 6.41, 0.3], [7.8, 4.96, 6.51], [5.06, 2.93, 6.31], [7.03, 7.71, 8.0], [5.76, 7.31, 5.31], [0.87, 9.02, 1.26], [9.87, 4.3, 4.01], [0.08, 6.91, 5.87], [7.29, 4.51, 2.25], [2.33, 4.29, 9.19], [9.51, 6.76, 2.53], [5.25, 6.95, 2.67], [0.13, 1.52, 8.83], [8.23, 9.78, 2.26], [2.58, 1.66, 7.49], [3.17, 9.13, 3.1], [0.2, 1.8, 5.73], [1.75, 6.91, 3.66], [7.44, 3.41, 9.48], [2.13, 3.92, 2.29], [4.94, 4.2, 3.78], [4.61, 7.18, 10.08], [4.57, 4.5, 0.7], [5.86, 9.91, 4.21], [5.08, 5.6, 7.59], [4.88, 2.27, 9.36], [9.85, 4.0, 0.88], [1.6, 9.38, 5.96], [7.63, 2.24, 4.43], [2.32, 9.23, 9.06], [2.19, 4.52, 5.15], [7.69, 0.22, 9.38]], "Mg": [[9.39, 5.86, 8.89], [7.5, 7.74, 0.49], [10.2, 3.86, 7.34], [3.09, 1.64, 4.34], [2.57, 6.67, 7.47], [5.44, 9.67, 0.17], [0.21, 1.49, 2.8], [9.91, 8.69, 8.5], [4.59, 8.9, 7.44], [3.03, 1.39, 1.07], [6.25, 0.66, 7.13]], "N": [[1.82, 0.92, 5.89], [6.5, 9.39, 8.46], [4.41, 1.78, 7.62], [1.06, 8.23, 9.88], [3.79, 3.49, 5.07], [1.49, 5.06, 3.53]], "O": [[6.03, 4.38, 6.76], [9.95, 10.14, 1.95], [0.96, 7.35, 2.0], [0.68, 3.54, 5.43], [3.94, 4.06, 2.3], [4.54, 7.02, 6.63], [8.39, 3.85, 5.2], [7.12, 6.78, 6.44], [8.39, 8.01, 2.15], [5.68, 9.35, 5.87], [5.55, 7.91, 1.08], [8.44, 7.51, 9.0], [10.16, 7.06, 4.18], [5.72, 3.84, 9.74], [3.5, 7.39, 2.91], [1.44, 4.51, 0.74], [2.09, 2.14, 2.64], [8.6, 5.35, 3.08], [3.51, 5.94, 0.24], [5.93, 5.5, 1.65], [9.97, 2.81, 9.88], [8.24, 4.38, 8.25], [9.35, 1.52, 4.43], [6.52, 3.35, 3.35], [9.72, 1.93, 7.26], [0.15, 8.51, 6.6], [1.15, 5.7, 8.83], [3.95, 8.67, 9.42], [4.73, 1.07, 0.32], [8.0, 3.83, 0.81], [9.4, 0.12, 9.16], [7.36, 9.92, 0.73], [2.6, 8.79, 7.33], [3.41, 3.18, 10.15], [6.0, 8.19, 3.74], [9.97, 3.3, 2.51], [2.41, 9.81, 1.66], [9.5, 5.72, 6.76], [5.39, 5.87, 4.19], [7.26, 0.43, 3.47], [1.83, 0.67, 8.91], [6.34, 1.86, 5.6], [6.99, 1.79, 8.94], [4.24, 0.14, 3.66], [1.66, 3.09, 8.02], [1.98, 8.7, 4.37], [9.66, 5.88, 0.66], [3.53, 5.03, 8.02], [1.78, 6.2, 5.8], [5.83, 6.61, 8.89]]}}, "density": {"method": "The volume that VASP's r²SCAN+rVV10 gave after the learned potential's quench.", "known_error": "It was 4% from the measured density (root mean square) in 45 oxide glasses and dense films.", "g_per_cm3": 3.08}, "thermal_conductivity": {"method": "Calculated by the harmonic theory of Allen and Feldman, in r²SCAN+rVV10 without spin, by our plane-wave PAW DFT code. That relaxed the cell's atoms again at its volume, to 0.003 eV/Å, and found its force constants by perturbation theory, at 500 eV and Γ. They were interpolated to 4×4×4 wavevectors, with the long-ranged forces of the Born charges. A mode's diffusivity sums its couplings to the others by the heat flux, and we gave that sum's delta function a Gaussian's standard deviation of 1.5 meV, which is four spacings of the lower half of the modes. The modes have Bose–Einstein statistics, and the structure is frozen at every temperature. Anharmonicity, the long free paths of sound waves, any electrons' heat and a film's interfaces are left out.", "known_error": "It usually reads low, and it failed its check on films. For about 55 bulk oxide glasses at room temperature, it gave a median 0.8 of the measured value, and 0.65 to 1.1 for eight in ten. About a quarter of those were measured as diffusivities, which we multiplied by our own heat capacities. For 19 oxide and nitride films the median was 0.8 too, but that range was 0.5 to 1.6, and it predicted the changes between one laboratory's films no better than assuming none. In–Zn and In–Ga–Zn oxides read 0.45 to 0.75, and no oxide of Hf or Zr could be checked. Other temperatures are nearly unchecked, and the cold values can be much lower still, as Si₃N₄'s was at 100 K.", "cautions": ["Some of these results are doubtful; see the notes after them."], "at_300_k_w_per_m_k": 1.5, "along_x_y_and_z_at_300_k_w_per_m_k": [1.52, 1.5, 1.47], "by_temperature_w_per_m_k": {"100 K": 0.57, "150 K": 0.913, "200 K": 1.17, "250 K": 1.36, "300 K": 1.5, "400 K": 1.67, "500 K": 1.77, "600 K": 1.83}, "notes_on_the_results": {"cautions": ["In this cell, the Bragg reflections are near or over our limit for a glass, so there may be some crystalline order."]}}, "dielectric_response": {"method": "Perturbation theory in r²SCAN+rVV10 by our DFT code, on a shifted 2×2×2 mesh, with the ions' part from the harmonic modes at Γ. One soft mode can dominate that part in a cell.", "known_error": "These weren't themselves checked against measurements. In 356 oxide cells both constants were a median 2% above those of a method in VASP, whose static constant erred by about 25% against measured oxides. That one was 1.6 to 1.8 times too high for five of nine films with much La or Zr, and only 0.4 to 0.6 of the four highest measured constants, those of Nb₂O₅, SrTa₂O₆, LaLuO₃ and a bismuth borate.", "electronic_dielectric_constant": 2.97, "static_dielectric_constant": 9.69, "mean_born_charges_e": {"Al": 2.68, "Mg": 1.98, "N": -2.14, "O": -1.89}}, "run_times": ["r²SCAN+rVV10 relaxation, perturbation theory with a field and Allen–Feldman sums in our DFT code (99 atoms): 327 s on 16 vCPUs (AMD EPYC)."]}